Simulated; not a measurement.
{"reaction": "RuCp(dmpd) → RuCp + dmpd", "what": "Loss of dmpd from (cyclopentadienyl)(2,4-dimethylpentadienyl)ruthenium as a radical, in the gas", "ligands": {"Cp": "cyclopentadienyl", "dmpd": "2,4-dimethylpentadienyl"}, "about": "Each species is calculated as one uncharged molecule in vacuum, in its lowest form found, whatever its form in a real solid, liquid or vapour. Molecules are chosen to fill series, and some have never been made.", "series": ["Loss of dmpd from Ru(dmpd)Z as a radical, in the gas"], "method": {"program": "The DFT code, in Gaussian basis sets, with all electrons and scalar relativity (X2C).", "structures": "Shapes, conformers and spins were searched with the learned potential OrbMol-v2. The lowest few of each spin were then relaxed in PBE0-D3(BJ), which also gave the harmonic vibrations. That used x2c-TZVPPall on C and H, and the energies' basis on other atoms.", "energies": "Single points on those structures, each with a search for lower electronic states, in x2c-TZVPPall (quadruple zeta from K on) with added diffuse functions, and with no counterpoise correction. Open shells are unrestricted, and so is a singlet where that lowers it. Each species has the spin that is lowest in ωB97M-V, which is the main method. ωB97M(2) is a double hybrid. Its second-order term can fail badly for a partly filled d shell, above all in the first row.", "CCSD(T)": "On restricted Hartree–Fock orbitals, in x2c-TZVPPall, plus MP2's change on going to x2c-QZVPPall with added diffuse functions. Hf to Hg instead have cc-pwCVTZ-PP and cc-pwCVQZ-PP, with core potentials. The valence is correlated, with any shells just under it, and the rest is frozen. It isn't extrapolated to a complete basis.", "thermal_terms": "An ideal gas at 1 bar, of rigid rotors with PBE0-D3(BJ)'s unscaled harmonic vibrations. The entropy of modes under about 100 cm⁻¹ is damped by Grimme's formula. Only one conformer counts, so entropies and free energies of floppy molecules are rough. All the methods share these terms, and the spin–orbit shift.", "charges_and_bond_orders": "Intrinsic charges and spin populations come from the DFT code's own form of intrinsic atomic orbitals, and bond orders are Wiberg–Mayer indices in similar orbitals.", "spin_orbit_coupling": "Its shift is that of self-consistent two-component PBE0, in a triple-zeta basis with spin–orbit core potentials on heavy atoms. A light degenerate radical has its first-order lowering instead, and a free F, Cl or Br atom has its hydride's shift plus that lowering (an atom's from the DFT code's built-in PBE atom)."}, "check_against_measurements": "This reaction counts as unchecked, as the check had too few cases like it. On 30 measured transition metals' bond enthalpies (nearly all to F, Cl or methyl, and none of them to Zr or Hf), ωB97M-V is off by a mean of 18 kJ/mol (4.8%), and passes the marks that were set beforehand.", "check_of_the_search": "Of 139 random reactions that were searched again, with 2.5 times the effort and other random starts, 0 of 263 species and 2 of 32 saddles came out over 4 kJ/mol lower. The largest fall in a barrier was 41 kJ/mol (13%). The reaction enthalpies moved by a mean of 0.1 kJ/mol (0.04%). That leaves out 1 whose repeat hadn't ended.", "doubts": ["Some of these results are doubtful; see the notes after them."], "products_less_reactants": {"enthalpy_at_298_K_kJ_per_mol": {"ωB97M-V": 500.0, "PBE0-D3(BJ)": 496.5, "r²SCAN-D4": 498.7, "ωB97M(2)": 557.6, "CCSD(T)": 538.6}, "agreement": "The 5 values agree on its sign. They span 61 kJ/mol, or 12% of ωB97M-V's.", "its_parts_kJ_per_mol": {"ωB97M-V electronic energy": 516.9, "spin–orbit shift": -1.7, "PBE0-D3(BJ) zero-point energy": -21.1, "heating to 298 K": 5.8}, "PBE0-D3(BJ)_entropy_at_298_K_J_per_mol_K": 226, "ωB97M-V_Gibbs_energy_at_1_bar_kJ_per_mol": {"298 K": 432, "500 K": 387, "700 K": 342}, "D3(BJ)_dispersion's_part_of_PBE0's_value_kJ_per_mol": 24.6}, "the_broken_bond_in_PBE0-D3(BJ)": {"ligand": "dmpd", "binds": "by 5 of its 5 possible donor atoms", "distances_Å": {"Ru–C": [2.146, 2.147, 2.151, 2.152, 2.172]}, "sum_of_those_bonds'_orders": 2.1, "ligand's_intrinsic_charge_e": -0.36, "ligand's_Bader_charge_e": -0.38, "electronic_energy_to_part_the_unrelaxed_fragments_kJ_per_mol": 659, "their_relaxation_afterwards_kJ_per_mol": {"the rest": -14, "the ligand": -130}}, "ceilings_on_the_rate": {"method": "A rough ceiling, as no path was searched: the equilibrium constant, times the rate at which the two products would rejoin if every collision of hard spheres 5 Å across did so, and at most kT/h. A barrier to rejoining, a change of spin or the need to line up makes the real rate lower, perhaps by powers of ten. It's the forward rate alone, in the high-pressure limit, so a small molecule at a reactor's pressure can be far slower, and a surface far faster. The rates aren't checked against measurements, and an error of 10 kJ/mol changes one 8-fold at 300 °C. The methods share their entropies, whose error can be tenfold too, and isn't in the spread.", "200 °C": {"log10_of_the_rate_per_s": {"ωB97M-V": -33.7, "PBE0-D3(BJ)": -33.3, "r²SCAN-D4": -33.5, "ωB97M(2)": -40.1, "CCSD(T)": -38.0}, "spread_across_methods_in_powers_of_ten": 6.8, "in_ωB97M-V": {"set_by": "the products' parting", "ΔH_kJ_per_mol": 501, "log10_of_the_prefactor_of_exp(−ΔH/RT)_per_s": 21.6}}, "300 °C": {"log10_of_the_rate_per_s": {"ωB97M-V": -24.1, "PBE0-D3(BJ)": -23.8, "r²SCAN-D4": -24.0, "ωB97M(2)": -29.4, "CCSD(T)": -27.6}, "spread_across_methods_in_powers_of_ten": 5.6, "in_ωB97M-V": {"set_by": "the products' parting", "ΔH_kJ_per_mol": 500, "log10_of_the_prefactor_of_exp(−ΔH/RT)_per_s": 21.5}}, "400 °C": {"log10_of_the_rate_per_s": {"ωB97M-V": -17.4, "PBE0-D3(BJ)": -17.1, "r²SCAN-D4": -17.3, "ωB97M(2)": -21.9, "CCSD(T)": -20.4}, "spread_across_methods_in_powers_of_ten": 4.7, "in_ωB97M-V": {"set_by": "the products' parting", "ΔH_kJ_per_mol": 500, "log10_of_the_prefactor_of_exp(−ΔH/RT)_per_s": 21.4}}}, "species": [{"species": "RuCp(dmpd)", "name": "(cyclopentadienyl)(2,4-dimethylpentadienyl)ruthenium", "formula": "C12H16Ru", "spin": "singlet", "spins_tried": ["singlet", "triplet", "quintet"], "starts_relaxed": {"by the learned potential": 46, "by DFT, until clearly higher": 7}, "in_PBE0-D3(BJ)": {"bonds_to_the_centre": [{"ligand": "Cp", "count": 1, "binds": "by 5 of its 5 possible donor atoms", "distances_Å": {"Ru–C": [2.167, 2.185, 2.187, 2.237, 2.238]}, "sum_of_those_bonds'_orders": 1.51, "ligand's_intrinsic_charge_e": -0.3}, {"ligand": "dmpd", "count": 1, "binds": "by 5 of its 5 possible donor atoms", "distances_Å": {"Ru–C": [2.146, 2.147, 2.151, 2.152, 2.172]}, "sum_of_those_bonds'_orders": 2.1, "ligand's_intrinsic_charge_e": -0.36}], "angles_degrees": {"Cp–Ru–dmpd": [174]}, "centre's_charge_e": {"intrinsic": 0.66, "Bader": 0.68}, "dipole_moment_D": 1.22, "highest_filled_level_eV": -5.73, "orbital_gap_eV": 5.5, "zero_point_energy_kJ_per_mol": 646.4, "entropy_at_298_K_J_per_mol_K": 456, "strongest_harmonic_infrared_bands_[cm⁻¹,km/mol]": [[389, 29], [819, 44], [1054, 25], [3039, 68], [3132, 85]], "atoms_Å": "Ru 0.000 0.000 0.000; C -1.984 0.391 -0.827; C -1.289 -0.542 -1.655; C -0.147 0.135 -2.178; C -0.146 1.465 -1.686; C -1.282 1.623 -0.850; H -2.894 0.193 -0.283; H -1.594 -1.551 -1.878; H 0.590 -0.295 -2.839; H 0.593 2.220 -1.903; H -1.561 2.521 -0.321; C 1.656 -1.367 0.150; C 2.039 -0.095 0.663; C 3.173 0.669 0.043; C 1.272 0.551 1.672; C -0.007 0.139 2.142; C -0.820 1.126 2.928; C -0.563 -1.113 1.753; H 1.445 -2.201 0.802; H 2.164 -1.661 -0.764; H 4.118 0.397 0.524; H 3.265 0.421 -1.015; H 3.042 1.748 0.136; H 1.574 1.561 1.931; H -0.531 2.157 2.717; H -1.881 1.011 2.701; H -0.695 0.949 4.000; H -1.622 -1.228 1.968; H -0.010 -2.035 1.854"}}, {"species": "RuCp", "name": "(cyclopentadienyl)ruthenium", "formula": "C5H5Ru", "spin": "doublet", "⟨S²⟩_in_ωB97M-V": 0.757, "spins_tried": ["doublet", "quartet", "sextet"], "electronic_energies_of_other_low_spins_over_this_one_kJ_per_mol": {"quartet": {"ωB97M-V": 23.9, "PBE0-D3(BJ)": 24.3, "r²SCAN-D4": 24.7, "ωB97M(2)": 49.0}}, "starts_relaxed": {"by the learned potential": 58, "by DFT, until clearly higher": 3}, "in_PBE0-D3(BJ)": {"bonds_to_the_centre": [{"ligand": "Cp", "count": 1, "binds": "by 5 of its 5 possible donor atoms", "distances_Å": {"Ru–C": [2.09, 2.115, 2.122, 2.164, 2.171]}, "sum_of_those_bonds'_orders": 2.41, "ligand's_intrinsic_charge_e": -0.34}], "centre's_charge_e": {"intrinsic": 0.34, "Bader": 0.32}, "centre's_intrinsic_spin_population": 0.81, "dipole_moment_D": 1.55, "highest_filled_level_eV": -4.06, "orbital_gap_eV": 2.35, "zero_point_energy_kJ_per_mol": 213.8, "entropy_at_298_K_J_per_mol_K": 319, "strongest_harmonic_infrared_bands_[cm⁻¹,km/mol]": [[252, 79], [792, 38], [819, 18], [985, 19], [1018, 22]], "atoms_Å": "Ru 0.000 0.000 0.000; C -0.900 1.960 -0.245; C 0.055 1.956 0.802; C 1.351 1.618 0.247; C 1.196 1.395 -1.143; C -0.211 1.515 -1.424; H -1.944 2.222 -0.171; H -0.132 2.215 1.834; H 2.278 1.585 0.799; H 1.974 1.165 -1.853; H -0.663 1.379 -2.396"}}, {"species": "dmpd", "name": "2,4-dimethylpentadienyl radical", "formula": "C7H11", "smiles": "[CH2]C(C)=CC(=C)C", "spin": "doublet", "⟨S²⟩_in_ωB97M-V": 0.806}], "notes_on_the_results": {"doubts": ["ωB97M-V's reaction energy is 39 kJ/mol below CCSD(T)'s 556 (both electronic), so the main value is unsure.", "The reaction energy by ωB97M(2) lies 58 kJ/mol outside the range of ωB97M-V, PBE0-D3(BJ) and r²SCAN-D4. Either side may be wrong, as where one determinant describes a species badly."]}, "run_times": ["search over shapes, conformers and spins, with the learned potential OrbMol-v2, 3 runs (11 to 29 atoms): 33 to 229 s each on 4 vCPUs (AMD EPYC, Intel Xeon).", "PBE0-D3(BJ) relaxations and vibrations, in the DFT code (29 atoms): 720 s on 16 vCPUs (AMD EPYC).", "single points in four functionals, with PBE0's charges and bond orders, in the DFT code (29 atoms): 207 s on 16 vCPUs (AMD EPYC).", "PBE0-D3(BJ) relaxations and vibrations, in the DFT code (11 atoms): 550 s on 4 vCPUs (AMD EPYC).", "single points in four functionals, with PBE0's charges and bond orders, in the DFT code, 2 runs (11 atoms): 324 to 447 s each on 4 vCPUs (AMD EPYC).", "PBE0-D3(BJ) relaxations and vibrations, in the DFT code (18 atoms): 41 s on 8 vCPUs (AMD EPYC).", "single points in four functionals, with PBE0's charges and bond orders, in the DFT code (18 atoms): 38 s on 8 vCPUs (AMD EPYC).", "PBE0 single points without and with spin–orbit coupling, in the DFT code (29 atoms): 46 s on 8 vCPUs (AMD EPYC).", "CCSD(T) in a triple-zeta basis, and MP2 in a quadruple-zeta one, in the DFT code (29 atoms): 90 s on one H200.", "PBE0 single points without and with spin–orbit coupling, in the DFT code, 2 runs (11 to 18 atoms): 74 to 79 s each on 4 vCPUs (AMD EPYC).", "CCSD(T) in a triple-zeta basis, and MP2 in a quadruple-zeta one, in the DFT code, 2 runs (11 to 18 atoms): 644 to 993 s each on 16 vCPUs (AMD EPYC).", "PBE0-D3(BJ) single points of the two unrelaxed fragments, in the DFT code (11 atoms): 32 s on 8 vCPUs (Intel Xeon)."]}